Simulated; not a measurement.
{"formula": "La2ScAlO6", "space_group": "P2_1/c", "property": "point defect", "of": {"defect": "La vacancy"}, "method": {"name": "HSE06 supercell at one k-point, with the atoms held where r²SCAN left them after a search in PBEsol, and corrected for its size", "program": "VASP 6.6.1, with our DFT code for the band gap and the permittivities, and pydefect 0.10.1 for the correction", "known_error": "This sort of defect wasn't checked systematically, but donors' levels deeper than 0.1 eV were 0.3 eV from measured ones on average, and anion vacancies' 0.5 eV; it binds localised holes less deeply than our study in r²SCAN, by up to 2 eV in the widest gaps."}, "notes": ["Charges from +3 to −3 were calculated, in a supercell of 80 atoms whose images lie 11.1 Å apart. There, at one mean-value k-point, away from Γ, VASP relaxed 63 defect structures with PBEsol, and then, with r²SCAN, the best at each charge that the defect held. A relaxation stops, often at its first step in the second functional, once it is predicted to gain under 4 meV more in the first or 8 meV in the second, and that gain is counted. One that runs out of steps may have up to 50 meV left. The size correction (after Kumagai and Oba) uses a static permittivity of 26 to 30 by axis.", "Only the nearest neighbours are listed, so longer bonds may be left out.", "The remaining notes are on the crystal's structure and ground state.", "The gap in r²SCAN is typically 20 to 30% too narrow, by our tests."], "caution": "Some of these results are doubtful; see the notes after them.", "values": {"host_band_gap_eV": 5.91, "stable_charges": [1, -2, -3], "further_charges_may_be_stable": true, "transition_levels": [{"charges": "+1/-2", "above_valence_band_eV": 1.0, "below_conduction_band_eV": 4.9}, {"charges": "-2/-3", "above_valence_band_eV": 1.1, "below_conduction_band_eV": 4.81}]}, "structure": {"cell": {"a": 5.555, "b": 5.548, "c": 9.593, "beta": 125.12}, "sites": [["La", "4e", 0.257, 0.0227, 0.7509], ["Sc", "2a", 0, 0, 0], ["Al", "2d", 0.5, 0, 0.5], ["O", "4e", 0.1869, 0.0118, 0.2605], ["O", "4e", 0.2743, 0.7136, 0.0391], ["O", "4e", 0.3273, 0.2322, 0.0394]], "relaxed_in": "r²SCAN", "starting_structure": "a calculated one from the Alexandria database"}, "ground_state": {"method": "r²SCAN", "program": "our DFT code", "energy_above_hull_meV_per_atom": 17, "magnetic_order": "none"}, "notes_on_the_results": {"notes": ["VASP then ran HSE06 on five of the defect's structures and on the perfect cell, with the atoms held. Those are the states that were stable in r²SCAN or might become so, and the hybrid hasn't tested any other charge. The valence-band top is the perfect cell's highest level, moved by r²SCAN's step from its k-point to the true top, and the gap of 5.9 eV is HSE06's by our DFT code.", "As the Fermi level rises through the gap, the defect's charge goes from +1 to −2, then −3. (+1/−2) lies 1.00 eV above the valence-band top and 4.90 eV below the conduction-band bottom. It takes more than one electron at once, but there the charge 0 lies 0.04 eV higher and −1 lies 0.06 eV higher, so near that a negative U isn't shown. (−2/−3) lies 1.10 eV above the valence-band top and 4.81 eV below the conduction-band bottom.", "Counting from the valence-band top, the study from r²SCAN's energies, in the same gap, has (+1/−2) unsettled at 0.81 eV; (−2/−3) at 1.34 eV. That study's energy at a charge of −2 isn't plain r²SCAN's, whose self-interaction tends to spread a carrier. The trapped hole's energy is taken from its orbital, as calculated in the same structure without that carrier.", "At a charge of −3, its 8 nearest O (at first 2.41 to 2.85 Å away) move about 0.2 Å outwards. At a charge of −2, with one unpaired electron and 75% of the atoms' spin on one O, its 8 nearest O (at first 2.41 to 2.85 Å away) move by up to 0.3 Å outwards. At a charge of +1, one O atom nearby moves 2.0 Å, and then has 2 O at 1.48 Å.", "At a charge of 0, HSE06 leaves a force of 1.3 eV/Å, net of any in the perfect cell, on an atom of a localised state that misses being stable by 0.04 eV, so that state might gain up to some tenths of an eV by relaxing. With self-interaction taken out, the study in r²SCAN traps a hole 1.34 eV from the valence-band top, at a charge of −2. Methods can differ by half an eV or more on such a carrier, even on one structure.", "At a charge of +3 and −1 at least one starting structure didn't settle, or rearranged the whole cell, and is left out. At a charge of −1 or above, the vacancy's holes can bond the anions around it in many ways. So further starting structures brought those anions together, or moved one towards the empty site. The most promising new structures, if any, were also relaxed in r²SCAN, and count where it finds them clearly lower. A still lower one isn't ruled out. Much of the conduction-band bottom lies on La, whose 4f levels r²SCAN misplaces, so the defect's levels are less sure than usual.", "The study in r²SCAN has these doubts, which the hybrid hasn't tested. With the Fermi level at the valence-band top, Sc on La's site and a distant vacancy of Sc together cost 0.5 eV less, so there this vacancy may turn into such a pair.", "HSE06 often makes so wide a gap too narrow, by a few tenths of an eV or, in the widest, by over 2 eV, so levels may lie further from one edge or both than is given, and one just inside the true gap may be missed."]}, "run_times": {"this_property": ["Our DFT code, r²SCAN single point (20 atoms, 36 k-points): 9 s on 4 vCPUs (Intel Xeon).", "Our DFT code, HSE06 single point with band energies (20 atoms, 24 k-points, bands at 4 k-points): 1.7 min on 16 vCPUs (AMD EPYC).", "Our DFT code, r²SCAN single point with band energies (20 atoms, 72 k-points, bands at 4 k-points): 17 s on 4 vCPUs (Intel Xeon).", "Our DFT code, r²SCAN DFPT Γ-point phonons, permittivity and Born charges with their ground state (20 atoms, 36 k-points, further k-points of its own for the field's response): 44 s on 16 vCPUs (AMD EPYC).", "pydefect, finite-size charge corrections, 81 runs: 2 to 5 s each on 4 vCPUs, summing to 3.5 min.", "Its runs, timed or not, include those on the perfect crystal, and the semilocal search for the defect's structures."]}}